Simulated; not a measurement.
{"formula": "In2O3", "space_group": "C2/m", "property": "elastic stiffness", "method": {"name": "r²SCAN, from the stresses under strains of about 1% with the atoms relaxed, at 0 K", "program": "dft", "known_error": "In our tests of r²SCAN on semiconductors and insulators without moments, the bulk modulus was typically 6% from the measured one (167 crystals), and the shear modulus 4%, mostly too high (57)."}, "notes": ["The constants are the independent ones, in Voigt's notation, with x along a and y in the plane of a and b.", "The remaining notes are on the crystal's structure and ground state.", "The gap of an oxide of Zn, Cd, In or tetravalent Sn in r²SCAN is often half the real one."], "caution": "The crystal's structure or ground state is in some doubt; see the notes after the results.", "values": {"bulk_modulus_GPa": null, "shear_modulus_GPa": null, "young_modulus_GPa": null, "poisson_ratio": null, "elastically_stable": false, "elastic_constants_GPa": {"C11": 210, "C12": 83.1, "C13": 136, "C22": 255, "C23": 114, "C33": 211, "C44": 53.9, "C55": 37.2, "C66": -8.3, "C15": 11.2, "C25": -7.0, "C35": -20.3, "C46": 5.6}, "density_g_per_cm3": 6.99}, "measured": ["Measured on In2O3 (cubic, Tl2O3 type, Ia-3): density 7.143 g/cm³.", "Measured on In2O3 (cubic, Ia-3): density 7040 kg/m³.", "Measured on In2O3 (cubic, Ia-3): density 7.18 g/cm³ (298 K)."], "structure": {"cell": {"a": 12.125, "b": 3.305, "c": 6.862, "beta": 106.33}, "sites": [["In", "4i", 0.1332, 0, 0.3245], ["In", "4i", 0.3512, 0, 0.173], ["O", "4i", 0.16, 0, 0.0326], ["O", "4i", 0.2069, 0, 0.6443], ["O", "4i", 0.473, 0, 0.7031]], "relaxed_in": "r²SCAN", "starting_structure": "a calculated one from the Alexandria database"}, "ground_state": {"method": "r²SCAN", "program": "dft", "energy_above_hull_meV_per_atom": 87, "magnetic_order": "none"}, "notes_on_the_results": {"notes": ["The crystal is mechanically unstable, and has no moduli: a strain in the proportions ε₄ = −0.1, ε₆ = 1 lowers its energy.", "The remaining notes are on the crystal's structure and ground state.", "The crystal lies 87 meV per atom above another structure of this formula, a measured one (COD 2310009) in space group Ia-3."]}, "run_times": {"this_property": ["r²SCAN relaxation in a fixed cell for the elastic constants, 9 runs (10 atoms, 144 k-points): from 7 s to 33 s (both of those: 4 steps) on 16 vCPUs, summing to 1.8 min."]}}